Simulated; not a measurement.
{"formula": "Fe(SeO3)2", "space_group": "P2_1/c", "property": "magnetic ground state among collinear orders", "method": {"name": "r²SCAN+U (U = 2.5 eV on Fe)", "program": "dft", "known_error": "On oxides and halides with a U in our tests, it told rightly whether a magnet has a net moment or is an antiferromagnet in 158 of 184, missed measured ordered moments by 0.3 μB on average, and gave an order to 10 of 11 that really have none. Its competing phases and elements may have used any of our builds. Put on one zero, their energies agreed within 0.13 meV per atom in nine of ten, but about one magnetic run in fifty ended in another state."}, "notes": ["The moments are spins alone, and a site's is that within a sphere whose radius is about 0.4 of its atom's shortest bond.", "A label such as O1 counts that element's sites, in the structure's order.", "In our tests on oxides, the gap in r²SCAN with a U missed measured ones by 0.5 eV on average, and was about as often too wide as too narrow."], "caution": "Some of these results are doubtful; see the notes after them.", "structure": {"cell": {"a": 5.129, "b": 6.736, "c": 9.28, "beta": 123.83}, "sites": [["Fe", "2a", 0, 0, 0], ["Se", "4e", 0.3167, 0.1722, 0.8079], ["O", "4e", 0.2083, 0.0903, 0.249], ["O", "4e", 0.2821, 0.7156, 0.5789], ["O", "4e", 0.2879, 0.1639, 0.9853]], "relaxed_in": "r²SCAN+U (U = 2.5 eV on Fe)", "starting_structure": "a guess, made by putting other elements into another crystal's structure, and relaxing or resizing it with learned potentials"}, "values": {"magnetic_order": "ferromagnetic", "kind_of_order_is_decided_in_this_method": true, "net_moment_μB_per_formula_unit": 4.0, "magnetisation_T": 0.35, "site_moments_μB": {"Fe": 3.49, "O1": 0.06, "O2": -0.03}, "list_of_orders": [{"order": "parallel spins", "energy_meV_per_magnetic_atom": 0}, {"order": "spins opposed in all of the Fe–Fe pairs at 5.13 Å, none at 5.72 Å and none at 6.74 Å", "energy_meV_per_magnetic_atom": 4.3}, {"order": "spins opposed in half of the Fe–Fe pairs at 5.13 Å, 1/4 at 5.72 Å and half at 6.74 Å", "energy_meV_per_magnetic_atom": 4.8}, {"order": "spins opposed in all of the Fe–Fe pairs at 5.13 Å, half at 5.72 Å and none at 6.74 Å", "energy_meV_per_magnetic_atom": 9.2}]}, "ground_state": {"method": "r²SCAN+U", "program": "dft", "energy_above_hull_meV_per_atom": 85}, "notes_on_the_results": {"notes": ["By their coarse meshes of k-points, the list's energies can be several meV off.", "This is the lowest state found from ten collinear starts. The list's distances and energies, per Fe, are from rougher runs with fewer k-points, on the structure relaxed from parallel spins. With the two compared states relaxed and with the full k-points, the best other state lies 3.5 meV per Fe higher. The gap depends on the magnetic order: on the k-points of the final runs in r²SCAN+U, an order with opposed spins at +3.5 meV per Fe has a gap about 0.4 eV wider than the given order's. The list leaves out further states, from +9.7 up.", "The electrons with a U may settle in several states, and this is the lowest that a search found in this cell."]}}